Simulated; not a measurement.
{"material": "amorphous Al₀.₉Tm₀.₁O₁.₅ on GaN", "family": "amorphous insulators on GaN and silicon carbide", "design": {"channel": "GaN", "host": "Al", "guest": "Tm", "share": 0.1, "nitrogen": 0}, "what": "one cell of amorphous Al₀.₉Tm₀.₁O₁.₅", "formula": "Al43Tm5O72", "method": "Quenched from the melt with the learned potential PET-MAD, which also gave the vibrations, and relaxed with its cell in r²SCAN (our DFT code). The gap with vibrations is from one snapshot, so its difference from the gap at rest is noisy. A gap is at Γ. It passes over one filled level for every 20 anions, and up to as many empty ones that are spread over fewer than ten atoms. Our DFT code is version 0.2.0, and VASP is version 6.6.1, in our patched build r10. PET-MAD gives forces in two ways, as the gradient of its energy and by a quicker direct prediction, which needn't agree with it. This cell was quenched with the gradient, and the glasses in the method's own check against measurements with the direct forces. The optical permittivity is from r²SCAN in VASP.", "check_against_measurements": {"summary": "Barriers for holes were compared with 18 photoemission values from three groups, mostly of simple oxides on GaN. A change of insulator within one group's values was 0.63 eV off, against 1.03 eV for predicting no change, but among the metal oxides alone it was hardly better than predicting no change. Barriers for electrons failed the same check (1.6 eV off, no better than no change), and oxynitrides, the interface's own dipole and the other properties are unchecked.", "properties": {"barrier for holes": {"bar": "missed, with an error in a change of 0.63 eV, where 0.5 was allowed and predicting no change gives 1.03", "least_change_taken_as_resolved": "0.65 eV"}}, "failed": {"barrier for electrons": "an error in a change of 1.63 eV, against a bar of 0.50 and 1.60 for predicting no change"}}, "known_limit": "Against 12 measured cases on GaN and SiC, ten of this method's conduction edges were within about 0.8 eV, as often high as low. MgO's was about 3 eV too low, and that of an oxide of Al and Ti 1.5 eV too high. So a change in the barrier for electrons between insulators was no better than predicting none. Where our DFT code holds a lanthanide's 4f shell in the core, it uses pslibrary's PAW files with an added f projector. That projector was set by agreement with VASP, so a repeat in VASP isn't wholly independent.", "caveats": ["The learned potential treated Tm as Lu. DFT has Tm with its 4f shell in the core, so the edges leave out any 4f levels.", "By our own rule, a cell is partly crystallised if its cations' strongest Bragg peak is over half a perfect crystal's. Glassy ones have 0.15 to 0.4 of it, and some lie between.", "The hybrid's gaps of these glasses can miss those of real films by about 2 eV either way. Silica's is 9.9 eV against a measured 8.9 (Afanas'ev and Stesmans, 2000), and MgO's barriers on GaN are 2.3 eV for holes and 0.1 for electrons, against a measured 1.2 and 2.8 (Supardan and colleagues, 2019)."], "quench_ps": 14.4, "partly_crystallised": false, "density_g_cm3": 3.614, "optical_permittivity_zz": 2.738, "gap_ev": {"r2scan": 4.322, "hse06": 5.408, "dielectric_dependent_pbe0": 7.298, "dielectric_dependent_pbe0_with_vibrations": 7.031}, "cations": {"Al": {"anions_around": 4.279, "median_bond_angstrom": 1.79}, "Tm": {"anions_around": 7.2, "median_bond_angstrom": 2.306}}, "largest_force_left_ev_angstrom": 0.02, "structure_from_learned_potential": {"lattice_angstrom": [[11.334, 0.0, 0.0], [0.0, 11.334, 0.0], [0.0, 0.0, 11.334]], "sites_fractional": [["O", 0.5462, 0.6707, 0.0685], ["O", 0.121, 0.0812, 0.8963], ["O", 0.9995, 0.7887, 0.56], ["O", 0.574, 0.5061, 0.8947], ["O", 0.9566, 0.6845, 0.0842], ["Al", 0.7839, 0.6427, 0.7813], ["Al", 0.0064, 0.5055, 0.6704], ["O", 0.7947, 0.7972, 0.2574], ["O", 0.6636, 0.3452, 0.2467], ["Tm", 0.2739, 0.7198, 0.2588], ["O", 0.3925, 0.8409, 0.1004], ["O", 0.6731, 0.1585, 0.4203], ["Al", 0.492, 0.701, 0.4658], ["O", 0.687, 0.0725, 0.8455], ["Al", 0.7727, 0.1471, 0.9526], ["O", 0.8068, 0.5504, 0.9141], ["Al", 0.608, 0.4373, 0.7609], ["O", 0.2975, 0.4505, 0.5636], ["O", 0.13, 0.4369, 0.7348], ["Al", 0.6422, 0.1604, 0.7193], ["Al", 0.025, 0.314, 0.0972], ["Tm", 0.4116, 0.0137, 0.201], ["Al", 0.9647, 0.784, 0.7204], ["Al", 0.2445, 0.4646, 0.2342], ["Al", 0.1788, 0.4824, 0.4713], ["O", 0.7809, 0.1471, 0.6238], ["O", 0.2101, 0.5656, 0.3479], ["O", 0.9018, 0.2617, 0.4372], ["Al", 0.6363, 0.3019, 0.3982], ["O", 0.1149, 0.3445, 0.437], ["Tm", 0.1243, 0.1847, 0.5483], ["O", 0.4073, 0.0858, 0.012], ["O", 0.1609, 0.7892, 0.117], ["Al", 0.4018, 0.1251, 0.6985], ["O", 0.8435, 0.5847, 0.4872], ["Al", 0.6891, 0.5686, 0.5289], ["Tm", 0.5159, 0.5401, 0.2249], ["O", 0.0181, 0.213, 0.7003], ["O", 0.4688, 0.4115, 0.6892], ["O", 0.6866, 0.9392, 0.4729], ["Al", 0.574, 0.0533, 0.4765], ["Al", 0.5468, 0.0864, 0.9374], ["Al", 0.7215, 0.9183, 0.3087], ["Al", 0.9197, 0.5483, 0.0165], ["O", 0.0439, 0.7927, 0.8746], ["Al", 0.2918, 0.0048, 0.4279], ["O", 0.8174, 0.0435, 0.3099], ["O", 0.6936, 0.3096, 0.7438], ["O", 0.3608, 0.3956, 0.3019], ["O", 0.3252, 0.5663, 0.1476], ["Al", 0.5934, 0.8342, 0.8497], ["O", 0.4952, 0.1693, 0.8135], ["Al", 0.0275, 0.1959, 0.852], ["Al", 0.3378, 0.7994, 0.9563], ["Al", 0.1465, 0.4344, 0.8877], ["O", 0.9968, 0.9334, 0.197], ["O", 0.0649, 0.5613, 0.5371], ["O", 0.5888, 0.9208, 0.2199], ["O", 0.2166, 0.0525, 0.1279], ["O", 0.2993, 0.4128, 0.87], ["Al", 0.9391, 0.7776, 0.2129], ["Al", 0.5603, 0.2784, 0.1348], ["O", 0.8652, 0.082, 0.0499], ["Al", 0.302, 0.3822, 0.7119], ["O", 0.4741, 0.1914, 0.2331], ["O", 0.6885, 0.7211, 0.8851], ["O", 0.2727, 0.1581, 0.3943], ["O", 0.9695, 0.0529, 0.4963], ["O", 0.7053, 0.4131, 0.4785], ["O", 0.3509, 0.9826, 0.7038], ["Al", 0.1042, 0.701, 0.9942], ["O", 0.5347, 0.1145, 0.6103], ["O", 0.6883, 0.5552, 0.687], ["O", 0.446, 0.0036, 0.407], ["Al", 0.6678, 0.5947, 0.9884], ["Al", 0.4488, 0.4288, 0.535], ["O", 0.8992, 0.4001, 0.6316], ["O", 0.5794, 0.9226, 0.9766], ["Al", 0.2585, 0.0572, 0.9813], ["O", 0.4542, 0.7019, 0.3162], ["O", 0.8746, 0.227, 0.8637], ["O", 0.7114, 0.5453, 0.1382], ["O", 0.1842, 0.9939, 0.5334], ["O", 0.9415, 0.6264, 0.7405], ["Al", 0.1485, 0.9289, 0.1851], ["Al", 0.9128, 0.0667, 0.1915], ["O", 0.5269, 0.5449, 0.4722], ["Al", 0.5497, 0.8255, 0.1022], ["Al", 0.3843, 0.2526, 0.346], ["Al", 0.6955, 0.8372, 0.5953], ["Al", 0.8614, 0.4171, 0.4756], ["O", 0.4898, 0.3024, 0.4537], ["O", 0.249, 0.916, 0.9136], ["O", 0.0285, 0.9354, 0.7147], ["Al", 0.8297, 0.1207, 0.4649], ["Al", 0.1114, 0.9311, 0.8434], ["O", 0.2867, 0.23, 0.6696], ["O", 0.0248, 0.7215, 0.3277], ["Al", 0.975, 0.6697, 0.4612], ["O", 0.6435, 0.7197, 0.509], ["O", 0.9001, 0.4366, 0.3166], ["O", 0.585, 0.8765, 0.6982], ["O", 0.489, 0.4067, 0.0918], ["O", 0.0859, 0.3037, 0.9539], ["Al", 0.793, 0.4332, 0.2028], ["Al", 0.4243, 0.8514, 0.689], ["O", 0.1193, 0.3837, 0.1976], ["O", 0.399, 0.7677, 0.5643], ["O", 0.8987, 0.4067, 0.0873], ["Al", 0.0085, 0.317, 0.325], ["O", 0.2529, 0.912, 0.305], ["O", 0.8057, 0.7907, 0.6965], ["Al", 0.0443, 0.9374, 0.5583], ["Al", 0.8549, 0.2627, 0.7039], ["Tm", 0.4026, 0.5304, 0.9712], ["O", 0.4407, 0.7852, 0.837], ["O", 0.0676, 0.5425, 0.9621], ["O", 0.988, 0.2077, 0.2094], ["O", 0.6352, 0.1895, 0.0308], ["O", 0.2581, 0.669, 0.9434]]}, "structure_after_r2scan": {"lattice_angstrom": [[11.263, -0.194, -0.04], [-0.194, 11.372, -0.113], [-0.04, -0.113, 11.331]], "sites_fractional": [["O", 0.5509, 0.6717, 0.0713], ["O", 0.1251, 0.0825, 0.8971], ["O", 0.0003, 0.7884, 0.5596], ["O", 0.5732, 0.5071, 0.8947], ["O", 0.9527, 0.6838, 0.0809], ["Al", 0.784, 0.6445, 0.7818], ["Al", 0.0076, 0.5088, 0.6704], ["O", 0.7867, 0.7973, 0.2523], ["O", 0.6601, 0.3476, 0.2467], ["Tm", 0.281, 0.7228, 0.2545], ["O", 0.3944, 0.8375, 0.1016], ["O", 0.6721, 0.1577, 0.4172], ["Al", 0.4966, 0.6972, 0.467], ["O", 0.6841, 0.0737, 0.8448], ["Al", 0.773, 0.1465, 0.9544], ["O", 0.8048, 0.5505, 0.911], ["Al", 0.6105, 0.4357, 0.7628], ["O", 0.3003, 0.4529, 0.5658], ["O", 0.1296, 0.4409, 0.733], ["Al", 0.6402, 0.1614, 0.7211], ["Al", 0.0228, 0.3151, 0.0951], ["Tm", 0.4118, 0.0133, 0.2032], ["Al", 0.9664, 0.7844, 0.7201], ["Al", 0.2457, 0.4675, 0.2369], ["Al", 0.1828, 0.4881, 0.4732], ["O", 0.7782, 0.149, 0.6239], ["O", 0.2159, 0.5711, 0.3505], ["O", 0.9096, 0.2594, 0.44], ["Al", 0.6316, 0.2985, 0.3953], ["O", 0.1196, 0.3493, 0.4336], ["Tm", 0.1162, 0.1879, 0.5434], ["O", 0.4103, 0.0869, 0.0164], ["O", 0.1608, 0.7873, 0.1157], ["Al", 0.398, 0.1229, 0.6976], ["O", 0.8446, 0.5803, 0.4866], ["Al", 0.6912, 0.5657, 0.529], ["Tm", 0.5199, 0.5398, 0.2274], ["O", 0.0181, 0.2145, 0.7018], ["O", 0.4718, 0.4076, 0.6873], ["O", 0.6843, 0.9397, 0.4744], ["Al", 0.5729, 0.0531, 0.4774], ["Al", 0.5461, 0.0866, 0.937], ["Al", 0.7202, 0.9182, 0.3102], ["Al", 0.9161, 0.545, 0.0154], ["O", 0.0467, 0.7924, 0.8723], ["Al", 0.2869, 0.0101, 0.4261], ["O", 0.8199, 0.0428, 0.3113], ["O", 0.696, 0.31, 0.7501], ["O", 0.3616, 0.3991, 0.3026], ["O", 0.3278, 0.5658, 0.1483], ["Al", 0.5971, 0.835, 0.8514], ["O", 0.4922, 0.1678, 0.815], ["Al", 0.0301, 0.1936, 0.8521], ["Al", 0.3375, 0.8005, 0.9555], ["Al", 0.146, 0.4367, 0.8856], ["O", 0.9935, 0.9307, 0.1955], ["O", 0.0671, 0.5639, 0.5372], ["O", 0.5878, 0.925, 0.2228], ["O", 0.218, 0.0487, 0.1297], ["O", 0.2989, 0.4137, 0.8678], ["Al", 0.9321, 0.7749, 0.2112], ["Al", 0.5563, 0.2801, 0.1313], ["O", 0.8607, 0.0757, 0.0494], ["Al", 0.3042, 0.3808, 0.7109], ["O", 0.4709, 0.1952, 0.2322], ["O", 0.6906, 0.7231, 0.8864], ["O", 0.2663, 0.159, 0.3883], ["O", 0.9638, 0.0503, 0.5013], ["O", 0.7042, 0.4074, 0.4811], ["O", 0.3506, 0.9773, 0.7023], ["Al", 0.102, 0.7001, 0.9914], ["O", 0.5324, 0.115, 0.6105], ["O", 0.6882, 0.5535, 0.6866], ["O", 0.4415, 0.0076, 0.4065], ["Al", 0.6702, 0.5971, 0.9892], ["Al", 0.4501, 0.4266, 0.5341], ["O", 0.8998, 0.3993, 0.6324], ["O", 0.5808, 0.9237, 0.9789], ["Al", 0.2605, 0.059, 0.9846], ["O", 0.4603, 0.7022, 0.3174], ["O", 0.8774, 0.225, 0.8664], ["O", 0.716, 0.5442, 0.1364], ["O", 0.1811, 0.0003, 0.5328], ["O", 0.9403, 0.628, 0.738], ["Al", 0.1459, 0.9256, 0.1847], ["Al", 0.9125, 0.0639, 0.19], ["O", 0.5299, 0.5416, 0.4676], ["Al", 0.5531, 0.827, 0.1037], ["Al", 0.3787, 0.2555, 0.3422], ["Al", 0.698, 0.8394, 0.5977], ["Al", 0.8611, 0.4133, 0.4768], ["O", 0.4859, 0.2991, 0.4531], ["O", 0.2518, 0.9174, 0.9158], ["O", 0.0302, 0.9368, 0.7164], ["Al", 0.8283, 0.1207, 0.4657], ["Al", 0.115, 0.9317, 0.8436], ["O", 0.2857, 0.2279, 0.6677], ["O", 0.0163, 0.7184, 0.3247], ["Al", 0.9763, 0.6676, 0.4604], ["O", 0.6492, 0.7173, 0.512], ["O", 0.898, 0.4311, 0.3176], ["O", 0.5878, 0.8769, 0.7005], ["O", 0.4873, 0.4072, 0.0907], ["O", 0.0882, 0.3053, 0.9542], ["Al", 0.7927, 0.4325, 0.2019], ["Al", 0.4259, 0.8491, 0.6897], ["O", 0.1164, 0.3886, 0.1979], ["O", 0.4032, 0.7599, 0.5664], ["O", 0.8958, 0.4039, 0.0851], ["Al", 0.01, 0.3191, 0.3229], ["O", 0.2506, 0.9118, 0.3047], ["O", 0.8071, 0.7921, 0.6987], ["Al", 0.0417, 0.9388, 0.5604], ["Al", 0.8562, 0.2638, 0.7072], ["Tm", 0.4039, 0.5332, 0.9727], ["O", 0.4413, 0.7855, 0.8374], ["O", 0.0637, 0.5414, 0.9599], ["O", 0.9875, 0.2079, 0.2063], ["O", 0.6372, 0.1928, 0.0312], ["O", 0.257, 0.6678, 0.9427]]}, "run_times": ["r²SCAN and HSE06 on the channel's crystal in our DFT code (4 atoms): 11 s on 16 vCPUs (Intel Xeon).", "melt and quench of the insulator on the channel with PET-MAD, 10 runs (302 atoms): 809 to 3,175 s each on 16 vCPUs (AMD EPYC, Intel Xeon).", "r²SCAN relaxation of the stack in our DFT code, 10 runs (392 atoms): 352 to 1,225 s each on 16 vCPUs (AMD EPYC, Intel Xeon).", "melt, quench and vibrations of the glass with PET-MAD, on its energy's gradient, 6 runs (120 atoms): 2,624 to 3,405 s each on 4 vCPUs (AMD EPYC, Intel Xeon).", "r²SCAN relaxation of the glass in our DFT code, 6 runs (120 atoms): 101 to 210 s each on 16 vCPUs (AMD EPYC, Intel Xeon).", "levels of the glass in our DFT code, once with HSE06 and twice with dielectric-dependent PBE0, 6 runs (120 atoms): 159 to 595 s each on 16 vCPUs (AMD EPYC, Intel Xeon)."]}